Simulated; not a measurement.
{"formula": "ZrNi4Ga3", "space_group": "R-3m", "property": "plasma frequency and Fermi velocity", "method": {"name": "r²SCAN", "program": "The DFT code and BoltzTraP2 26.3.1", "known_error": "In our tests on 28 metals, its plasma frequencies missed the measured ones by 13% in the median and were mostly too high, most of all in the magnets Fe and FeSn, at 1.7 and 2.6 times the measured."}, "notes": ["BoltzTraP2 interpolated the bands from 540 irreducible k-points. The sums over the Fermi surface are at 300 K, without spin–orbit coupling. The plasma frequency is Drude's, unscreened. All electrons are taken to have one mean free path λ, which isn't calculated. Correlations that make electrons heavier are left out."], "structure": {"cell": {"a": 4.021, "c": 22.815}, "sites": [["Zr", "3a", 0, 0, 0], ["Ni", "6c", 0, 0, 0.1299], ["Ni", "6c", 0, 0, 0.3979], ["Ga", "3b", 0, 0, 0.5], ["Ga", "6c", 0, 0, 0.2492]], "relaxed_in": "r²SCAN", "starting_structure": "a calculated one from the Alexandria database"}, "values": {"plasma_frequency_eV": 4.92, "rms_fermi_velocity_1e5_m_per_s": 4.39, "resistivity_times_mean_free_path_1e-16_ohm_m2": 9.87, "lowest_plasma_frequency_eV": 4.37, "highest_plasma_frequency_eV": 5.18, "resistivity_times_mean_free_path_along_best_axis_1e-16_ohm_m2": 9.17, "resistivity_times_mean_free_path_along_worst_axis_1e-16_ohm_m2": 11.7}, "ground_state": {"method": "r²SCAN", "program": "dft", "energy_above_hull_meV_per_atom": 72, "magnetic_order": "none"}, "notes_on_the_results": {"notes": ["The plasma frequency is 5.18 eV in the ab plane and 4.37 along c, with a root mean square of 4.92. On their own k-mesh, these sums have 0.64 states per eV and atom at the Fermi level.", "The resistivity times λ is 9.17 × 10⁻¹⁶ Ω m² in the ab plane and 11.7 along c, with a harmonic mean of 9.87."]}, "run_times": {"this_property": ["r²SCAN single point with band energies, 2 runs (8 atoms, 400 k-points): 11 s (bands at 80 k-points) and 20 s (bands at 213 k-points) on 4 vCPUs (AMD EPYC).", "r²SCAN single point with band energies, 3 runs (8 atoms, 400 k-points): from 7 s (bands at 320 k-points) to 14 s (bands at 540 k-points) on 16 vCPUs (AMD EPYC), summing to 33 s.", "BoltzTraP2, band interpolation and Boltzmann transport, 3 runs (8 atoms, 6 bands): from 5 s (80 irreducible k-points) to 6 s (540 irreducible k-points) on 4 vCPUs (AMD EPYC), summing to 16 s.", "Together these used 12 vCPU-minutes."]}}